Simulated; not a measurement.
{"film": "amorphous Ge₂As₃Se₅", "guest": "Ba", "charge": "0", "method": "Plane-wave PAW DFT in our DFT code, at Γ, in fixed periodic cells with one added atom of the guest. Many starts were proposed by a learned potential, and r²SCAN found every structure here, with a cutoff of 330 eV, coarse grids and a held total spin. Energies are single points at those structures, with a free spin and the program's search for lower electronic states, in r²SCAN, r²SCAN+rVV10 and PBEsol at 570 eV, and in HSE06 and DD-PBE0 at 510 eV. (The cutoffs are smooth, and the program's warnings quote their upper ends, 10% higher.) Another method may prefer another site, spin or path than r²SCAN's. DD-PBE0 is PBE0 with 1/ε∞ of exact exchange, here 0.14. A full shell with a wide gap was tested for a magnetic state only in r²SCAN. There is no spin–orbit coupling, and no thermal or zero-point term. A cell's highest filled and lowest empty Kohn–Sham levels are given where they lie at the guest, shifted for its images, which can put them outside the gap.", "cells": "The film is modelled by 6 periodic cells, with no surface, which were chosen from 10 for a low energy and a wide gap. First a learned NEP potential quenched them from the melt at a median rate of about 0.5 K/ps under 0.3 GPa, and the learned PET-MAD-S 1.6 annealed those. r²SCAN, in an earlier build of our DFT code, then aged each by keeping whichever of over 100 local disturbances lowered it, and r²SCAN+rVV10 relaxed it to zero stress. This record uses 2 of them.", "check_against_measurements": "This film and charge haven't been checked. In the method's main check, which it missed, singly charged ions' barriers in SiO₂ and As₂Se₃ were about a quarter too low. Six looser comparisons were from 56% too low to 31% too high, and four disputed or doubtful measurements were missed by factors of 2 to 9.", "known_errors": "Cells' barriers scatter by a median 21% of their mean. A missed chain leaves a barrier too high, and a missed site too low. Searched twice as hard from another seed, 11 barriers under 2.8 eV moved by a mean of 7% (37% at worst). Higher ones are usually too high: 11 moved by a mean of 12% (39% at worst), mostly downwards. The RPA, at r²SCAN's structures, differed from 113 full shells' barriers by a mean of 4%, and VASP's r²SCAN from 14 barriers by 1%. In cells four times as large, 9 barriers at charge +1 moved by a mean of 1.4%, and 3 other saddles weren't found again. Real films have rarer and deeper traps, and other defects, than a few small cells do.", "film_alone": {"atoms_in_a_cell": {"As": 30, "Ge": 20, "Se": 50}, "density_g_per_cm3": 4.48, "r²SCAN_permittivity_at_Γ_as_a_median_of_three_cells": {"static": 9.21, "optical": 6.99}, "gap_at_Γ_eV": {"r²SCAN": 1.32, "r²SCAN+rVV10": 1.31, "PBEsol": 1.06, "HSE06": 1.78, "DD-PBE0": 1.85}, "flaws_summed_over_these_cells": {"As with 4 bonds": 1, "Ge with 3 bonds": 2, "Ge with 2 bonds": 2, "Se with 3 bonds": 3, "Se with 1 bonds": 2}}, "definitions": "A cell's barrier is the highest top on the lowest chain of hops found that takes the guest from its lowest site to a site at least 10 Å away, and counts from the lowest site. The search, in r²SCAN, pulled the guest from the low sites in many directions, ran elastic bands between some of them, converged the saddles that mattered, and relaxed to both sides of each. The other methods were run only at the first site and r²SCAN's one or two highest tops, so they can miss their own highest. It's that atom's own barrier, with no field and no other defect. The charge is the whole cell's, and the barrier has no correction for its images. The film's strain energy is that of its atoms as they stand, with the guest taken away, over the untouched film. Its lasting change compares the last site with the first, each emptied and relaxed. Two of the film's atoms count as bonded up to 0.33 Å over their covalent radii's sum, unless both are Si, Ge, B or P and they share two or more N, O or C neighbours. A bond is listed as broken or made only if their distance also changes by over 0.5 Å, and a metal's contacts with metals, Si or Ge aren't listed.", "this_charge's_mean_energy_over_the_stablest_at_mid-gap_eV": {"r²SCAN": 0.0, "HSE06": 0.0}, "mean_barrier_eV": {"r²SCAN": 1.86, "r²SCAN+rVV10": 1.87, "PBEsol": 1.49, "HSE06": 1.86, "DD-PBE0": 1.8}, "methods_spread_percent_of_r²SCAN's": 20, "methods_agree_on_the_cells'_order": true, "rates": {"about": "log₁₀ of the rate a second of such a move, from each method's mean barrier, with an assumed prefactor of 10¹³ a second, no field, and the film and the charge unchanged. An error of 0.2 eV is 1.5 powers of ten at 400 °C.", "100 °C": {"r²SCAN": -12.1, "r²SCAN+rVV10": -12.3, "PBEsol": -7.1, "HSE06": -12.1, "DD-PBE0": -11.3, "r²SCAN's_slowest_and_fastest_cells": [-15.0, -9.3]}, "400 °C": {"r²SCAN": -0.9, "r²SCAN+rVV10": -1.0, "PBEsol": 1.8, "HSE06": -0.9, "DD-PBE0": -0.5, "r²SCAN's_slowest_and_fastest_cells": [-2.5, 0.6]}}, "by_cell": {"cell 1": {"search": "179 pulls and 13 bands met 83 sites and 21 converged saddles, in 14,113 force calls, of which the last 4,144 gained little or nothing.", "barrier_eV": {"r²SCAN": 1.65, "r²SCAN+rVV10": 1.67, "PBEsol": 1.39, "HSE06": 1.66, "DD-PBE0": 1.62}, "r²SCAN": {"lowest_site": {"film's_bonds_changed": {"broken": {"As–Se": 2}, "made": {"As–As": 1}}, "neighbours_Å": "Se 3.19, Se 3.30, Se 3.31, Se 3.33, Se 3.54, Se 3.61, As 3.63, Se 3.67, Se 3.68", "guest's_Bader_charge_e": 1.49, "cell's_moment_μB": 0, "film's_strain_energy_eV": 2.03, "atoms_within_3.6_Å_of_the_guest_xyz": "Se -2.43 1.78 -1.05; Se 2.32 -1.28 1.98; Se -0.51 -3.26 0.19; Se 2.76 1.77 -0.63; Se 0.63 1.19 -3.28"}, "highest_top": {"distance_from_the_lowest_site_Å": 5.7, "film's_bonds_changed_since_then": {"made": {"As–Se": 1}}, "neighbours_Å": "Se 3.21, As 3.25, Se 3.32, Se 3.40, Se 3.55, Ge 3.58, Ge 3.62", "guest's_Bader_charge_e": 1.52, "cell's_moment_μB": 0, "film's_strain_energy_eV": 2.03, "atoms_within_3.6_Å_of_the_guest_xyz": "Se 2.88 -1.33 -0.46; As -3.23 0.15 -0.36; Se 2.33 2.10 1.09; Se -1.23 1.89 2.54; Se 1.54 -0.78 3.10; Ge 3.24 -0.09 1.52"}, "hops": [{"top_eV": 1.59, "neighbours_at_the_top_Å": "Se 2.99, Se 3.13, Se 3.19, Se 3.31, Se 3.47, Ge 3.52", "next_site_eV": 0.83, "neighbours_there_Å": "Se 3.22, Se 3.34, Ge 3.35, Se 3.51, Se 3.54, Se 3.63, Se 3.64, As 3.71", "guest_moves_Å": 5.2, "film's_largest_move_Å": 0.5}, {"top_eV": 1.65, "neighbours_at_the_top_Å": "Se 3.21, As 3.25, Se 3.32, Se 3.40, Se 3.55, Ge 3.58, Ge 3.62", "next_site_eV": 0.93, "neighbours_there_Å": "Se 3.26, Se 3.27, Se 3.31, Se 3.35, Se 3.51, Se 3.65", "guest_moves_Å": 6.1, "film's_largest_move_Å": 1.4, "lesser_sites_passed": 2}, {"top_eV": 1.2, "neighbours_at_the_top_Å": "Se 3.27, Se 3.29, Se 3.29, Se 3.45, Se 3.48, Se 3.90", "next_site_eV": 0.94, "neighbours_there_Å": "Se 3.26, Se 3.30, Se 3.39, As 3.47, Se 3.48, Se 3.51, Se 3.53, Se 3.76", "guest_moves_Å": 1.6, "film's_largest_move_Å": 1.3}, {"top_eV": 1.61, "neighbours_at_the_top_Å": "Se 3.14, Se 3.24, Se 3.32, Se 3.38, Se 3.42, Se 3.87", "next_site_eV": 1.26, "neighbours_there_Å": "Se 3.17, Se 3.27, Se 3.29, Se 3.33, As 3.46, Se 3.47, Se 3.47, Se 3.76", "guest_moves_Å": 3.6, "film's_largest_move_Å": 0.9}], "film's_bonds_changed_at_the_end": "none", "lasting_change_in_the_film_eV": 0.0}}, "cell 2": {"search": "126 pulls and 3 bands met 90 sites and 10 converged saddles, in 10,156 force calls, of which the last 3,970 gained little or nothing.", "barrier_eV": {"r²SCAN": 2.08, "r²SCAN+rVV10": 2.07, "PBEsol": 1.59, "HSE06": 2.06, "DD-PBE0": 1.98}, "r²SCAN": {"lowest_site": {"film's_bonds_changed": {"broken": {"As–Se": 1, "Se–Se": 1}, "made": {"As–Se": 1}}, "neighbours_Å": "Se 3.24, Se 3.29, Se 3.41, Se 3.45, Se 3.46, Se 3.49, As 3.60, Se 3.62, Se 3.83, Se 3.94", "guest's_Bader_charge_e": 1.48, "cell's_moment_μB": 0, "film's_strain_energy_eV": 1.6, "atoms_within_3.6_Å_of_the_guest_xyz": "Se 0.72 0.31 -3.14; Se 2.13 -2.38 -0.77; Se -2.36 -1.80 -1.67; Se 0.77 2.60 2.13; Se -0.68 -2.90 1.76; Se -2.55 1.53 -1.83; As 0.54 2.96 -1.97"}, "highest_top": {"distance_from_the_lowest_site_Å": 10.9, "film's_bonds_changed_since_then": "none", "neighbours_Å": "Ge 3.08, Se 3.21, Se 3.25, Se 3.37, Se 3.40, Se 3.43, Se 3.47, Se 3.48, Ge 3.54, Ge 3.68, As 3.92", "guest's_Bader_charge_e": 1.44, "cell's_moment_μB": 0, "film's_strain_energy_eV": 2.2, "atoms_within_3.6_Å_of_the_guest_xyz": "Ge -1.37 2.27 1.58; Se 0.25 3.18 -0.33; Se -0.93 -2.53 -1.81; Se 1.14 -2.95 1.15; Se -1.07 1.11 -3.03; Se -3.03 1.60 -0.09; Se -1.85 -0.75 2.84; Se 2.05 0.49 2.77; Ge 1.33 -3.04 -1.23"}, "hops": [{"top_eV": 1.73, "neighbours_at_the_top_Å": "Se 3.12, Se 3.13, Se 3.14, Se 3.29, Se 3.64, Se 3.90", "next_site_eV": 0.91, "neighbours_there_Å": "As 3.21, Se 3.32, Se 3.32, Se 3.34, Se 3.35, Se 3.43, Se 3.45, Ge 3.48, Se 3.74", "guest_moves_Å": 5.6, "film's_largest_move_Å": 1.7, "lesser_sites_passed": 3}, {"top_eV": 1.87, "neighbours_at_the_top_Å": "Se 3.06, Se 3.17, Se 3.17, Se 3.25, Se 3.33, As 3.53, As 3.84", "next_site_eV": 1.28, "neighbours_there_Å": "Se 3.13, Se 3.20, As 3.32, As 3.35, Se 3.35, Se 3.41, Se 3.58, Ge 3.64, Se 3.64, As 3.89", "guest_moves_Å": 7.4, "film's_largest_move_Å": 1.6, "lesser_sites_passed": 2}, {"top_eV": 2.08, "neighbours_at_the_top_Å": "Ge 3.08, Se 3.21, Se 3.25, Se 3.37, Se 3.40, Se 3.43, Se 3.47, Se 3.48, Ge 3.54, Ge 3.68, As 3.92", "next_site_eV": 0.95, "neighbours_there_Å": "Se 3.09, As 3.23, Se 3.27, Se 3.30, Se 3.31, Se 3.33, Se 3.46, Se 3.49", "guest_moves_Å": 6.0, "film's_largest_move_Å": 1.8, "lesser_sites_passed": 1}], "film's_bonds_changed_at_the_end": {"broken": {"As–Se": 1}, "made": {"As–Se": 1}}, "lasting_change_in_the_film_eV": 0.0}}}, "doubts": ["Some of these results are doubtful; see the notes after them."], "notes_on_the_results": {"doubts": ["At the lowest site in cell 1, the guest binds to or undoes a flaw of the cell's own (Ge with 2 bonds), which may hold some of the charge, and may be rarer in a real film.", "At the lowest site in cell 2, the guest binds to or undoes a flaw of the cell's own (Se with 1 bonds, Se with 3 bonds), which may hold some of the charge, and may be rarer in a real film."]}, "run_times": ["further relaxations at one charge, in r²SCAN at the searches' cutoff, in our DFT code, 2 runs (101 atoms): 121 to 131 s each on one H100.", "a stretch of the search for hops, in r²SCAN at the searches' cutoff, in our DFT code, 3 runs (101 atoms): 530 to 1,171 s each on one H100.", "bands that could complete a lower chain, in r²SCAN at the searches' cutoff, in our DFT code (101 atoms): 22 s on one H100.", "single points in r²SCAN, with the search for lower states, in our DFT code, 6 runs (100 to 101 atoms): 305 to 3,697 s each on 8 vCPUs (AMD EPYC 9755).", "single points in r²SCAN, then r²SCAN+rVV10, then PBEsol, with the search for lower states, in our DFT code, 5 runs (101 atoms): 404 to 544 s each on 8 vCPUs (AMD EPYC 9755).", "single points in HSE06, then DD-PBE0, with the search for lower states, in our DFT code, 5 runs (101 atoms): 44 to 55 s each on one H100.", "relaxations of the film with the guest taken out, in r²SCAN at the searches' cutoff, in our DFT code, 2 runs (100 atoms): 1,145 to 1,267 s each on 4 vCPUs (AMD EPYC 9755)."]}